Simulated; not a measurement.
{"formula": "CaAl2Si2O8", "space_group": "P2_1", "property": "Seebeck coefficient against doping and temperature", "of": {"carriers": "holes"}, "method": {"name": "Boltzmann equation at a constant relaxation time, on HSE06's bands with spin–orbit coupling, as our own script fitted them to its levels and r²SCAN's", "program": "The DFT code and BoltzTraP2 26.3.1", "known_error": "In our only tests with gaps over 1 eV in r²SCAN, on three oxides and TiCoSb, whose gaps reach 2.2 eV, it fell short of all 14 measured coefficients, typically by a third. Our checks add no k-points between the lines that a note describes, so a value can occasionally be off by several times what they show, above all where many bands cross near an edge, as in a supercell."}, "notes": ["Each mass is that of one parabolic band with as many holes and the same conductivity or Seebeck coefficient.", "The values without an axis are for grains of all orientations side by side. In so low a symmetry the axes are the conductivity's principal ones, which are found anew at each doping and temperature.", "While one sign of carrier conducts, the coefficient depends on how the relaxation time changes with energy, and not on its length. The second set of values has scattering in proportion to the density of states, which in doped crystals missed measurements by more, nearly always falling short, and sometimes had the wrong sign.", "Doping only moves the Fermi level in the static crystal's bands, which is crude at 10²¹ per cm³. Phonon drag and polarons are left out, and whether the crystal can be so doped or so heated isn't calculated.", "The remaining notes are on the crystal's structure and ground state.", "The gap in r²SCAN is typically 20 to 30% too narrow, by our tests."], "caution": "Some of these results are doubtful; see the notes after them.", "structure": {"cell": {"a": 4.85, "b": 8.586, "c": 8.233, "beta": 90.25}, "sites": [["Ca", "2a", 0.1368, 0, 0.2501], ["Al", "2a", 0.1006, 0.6681, 0.4356], ["Al", "2a", 0.3988, 0.3711, 0.0708], ["Si", "2a", 0.0949, 0.6824, 0.0486], ["Si", "2a", 0.3894, 0.3587, 0.4494], ["O", "2a", 0.0023, 0.1725, 0.7655], ["O", "2a", 0.1728, 0.2106, 0.0681], ["O", "2a", 0.1895, 0.2054, 0.442], ["O", "2a", 0.2186, 0.5003, 0.5379], ["O", "2a", 0.2318, 0.5263, 0.9701], ["O", "2a", 0.3046, 0.8309, 0.0418], ["O", "2a", 0.339, 0.8228, 0.4405], ["O", "2a", 0.4758, 0.411, 0.2704]], "relaxed_in": "r²SCAN", "starting_structure": "a calculated one from the Open Quantum Materials Database"}, "values": {"net_doping_per_cm3": [1e+18, 1e+19, 1e+20, 1e+21], "seebeck_coefficient_microvolt_per_K": {"300 K": [691, 493, 296, 111], "600 K": [760, 562, 364, 169], "900 K": [804, 606, 408, 212]}, "seebeck_coefficient_with_scattering_by_density_of_states_microvolt_per_K": {"300 K": [644, 446, 250, 67], "600 K": [716, 518, 320, 125], "900 K": [764, 565, 367, 172]}, "seebeck_coefficient_by_axis_microvolt_per_K": {"best conducting": {"300 K": [685, 487, 290, 102], "600 K": [761, 562, 365, 177], "900 K": [808, 609, 411, 213]}, "second": {"300 K": [679, 481, 284, 132], "600 K": [774, 576, 377, 175], "900 K": [819, 620, 422, 230]}, "third": {"300 K": [715, 517, 320, 101], "600 K": [744, 546, 348, 151], "900 K": [782, 583, 385, 187]}}, "conductivity_over_relaxation_time_1e18_per_ohm_m_s": {"300 K": [0.0051, 0.051, 0.51, 4.4], "600 K": [0.0034, 0.034, 0.34, 2.9], "900 K": [0.0024, 0.024, 0.24, 2.1]}, "conductivity_over_relaxation_time_by_axis_1e18_per_ohm_m_s": {"best conducting": {"300 K": [0.0062, 0.061, 0.61, 5.1], "600 K": [0.0039, 0.039, 0.39, 3.4], "900 K": [0.0028, 0.028, 0.27, 2.5]}, "second": {"300 K": [0.0051, 0.051, 0.5, 4.2], "600 K": [0.0033, 0.033, 0.33, 2.9], "900 K": [0.0025, 0.025, 0.24, 2.2]}, "third": {"300 K": [0.0042, 0.042, 0.42, 4.0], "600 K": [0.0031, 0.031, 0.3, 2.5], "900 K": [0.0019, 0.019, 0.19, 1.7]}}, "fermi_level_below_the_valence_band_top_eV": {"300 K": [-0.15, -0.09, -0.03, 0.06], "600 K": [-0.36, -0.24, -0.12, 0.02], "900 K": [-0.59, -0.41, -0.23, -0.04]}, "conductivity_mass_in_electron_masses": {"300 K": [5.5, 5.5, 5.6, 6.4], "600 K": [8.2, 8.2, 8.3, 9.6], "900 K": [12, 12, 12, 13]}, "seebeck_mass_in_electron_masses": {"300 K": [4.6, 4.6, 4.6, 4.1], "600 K": [3.9, 3.9, 3.9, 3.6], "900 K": [3.7, 3.7, 3.7, 3.6]}, "highest_power_factor_over_relaxation_time_1e10_W_per_m_K2_s": {"300 K": 6.5, "600 K": 8.5, "900 K": 9.6}, "doping_at_that_power_factor_per_cm3": {"300 K": 5e+20, "600 K": 8e+20, "900 K": 1e+21}, "seebeck_coefficient_at_that_power_factor_microvolt_per_K": {"300 K": 170, "600 K": 188, "900 K": 212}, "gap_of_these_bands_eV": 6.63}, "ground_state": {"method": "r²SCAN", "program": "dft", "energy_above_hull_meV_per_atom": 4, "magnetic_order": "none"}, "notes_on_the_results": {"notes": ["The holes are so heavy that they may hop rather than move in bands, which the calculation assumes.", "The bands are r²SCAN's, corrected by a fit to HSE06's own levels at 37 k-points. Near the edges the fit misses a point that is left out of it by about 1 meV, on average.", "The bands have a gap of 6.63 eV, against a gap of 5.48 eV in r²SCAN with spin–orbit coupling.", "Within 0.3 eV of their top, the valence bands have maxima at Γ (one valley), at the zone-boundary point k = (0, 0.5, 0) (one valley, 0.09 eV lower), at the zone-boundary point k = (0, 0, 0.5) (one valley, in one spin–orbit branch, 0.14 eV lower), at a point near k = (0.01, 0, 0.35) (one valley, 0.25 eV lower) and further off at other points. Here k is in the reciprocal axes of the conventional cell. Valleys with a barrier of under 15 meV between them count as one. Where the coupling parts the spins, a valley that is named for a point may lie beside it. Where two bands cross, the interpolation can make the crossing look like a valley.", "The sums count the calculated bands' states within 1.2 eV of the band edges, with BoltzTraP2's limit on the Fermi function's argument (fd._FD_XMAX) set to 60. For the second set, our script finds the mean squared velocity at each energy in bins of 0.005 meV, on up to eight randomly shifted k-meshes.", "BoltzTraP2 interpolated the bands from 381 k-points that symmetry leaves distinct, and misses further points near the edges by about 1 meV. The crystal's lattice planes lie up to 8.6 Å apart, so each k-point near a band edge was put on a line of 16 across the zone, at right angles to those planes. As a check, the sums were repeated with lines of half as many, and with a Fourier series that is smoother from one line to the next, each time with other random shifts. That changes the given tables of Seebeck coefficients and conductivities by 4% or less, with a coefficient's size taken as at least 86 μV/K and at most 500.", "The highest power factor is sought among the dopings of 10¹⁷ to 10²¹ per cm³ that give the coefficient the carriers' own sign, and leave the Fermi level within 0.5 eV of the gap. At 900 K it is still rising at one of those limits."]}, "run_times": {"this_property": ["r²SCAN+SOC single point with band energies, 4 runs (26 atoms, 36 k-points): from 37 s (bands at 7 k-points) to 2.7 min (bands at 65 k-points) on 16 vCPUs (Intel Xeon), summing to 5.6 min.", "Gaussian-process model of a hybrid's correction to the bands, 3 runs: 1 to 2 s each on 4 vCPUs (AMD EPYC), summing to 5 s.", "HSE06+SOC single point with band energies, 2 runs (26 atoms, 12 k-points, light settings): 7.2 min (bands at 12 k-points) and 9.2 min (bands at 18 k-points) on 16 vCPUs (Intel Xeon).", "r²SCAN+SOC single point with band energies, 3 runs (26 atoms, 36 k-points): from 3.6 min to 4.3 min (both of those: bands at 92 k-points) on 16 vCPUs (Intel Xeon), summing to 12 min.", "BoltzTraP2, band interpolation and Boltzmann transport, 3 runs (26 atoms, 32 bands): from 61 s (381 irreducible k-points) to 62 s (237 irreducible k-points) on 4 vCPUs (AMD EPYC), summing to 3.1 min.", "BoltzTraP2, band interpolation and search for valleys (26 atoms, 32 bands, 110 irreducible k-points): 6 s on 4 vCPUs (AMD EPYC).", "Together these used 9.2 vCPU-hours."]}}